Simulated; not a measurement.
{"material": "amorphous Sc₀.₆Sn₀.₄O₁.₇ on GaN", "family": "amorphous insulators on GaN and silicon carbide", "design": {"channel": "GaN", "host": "Sc", "guest": "Sn", "share": 0.4, "nitrogen": 0}, "what": "one periodic stack of amorphous Sc₀.₆Sn₀.₄O₁.₇ and GaN(0001), with two interfaces", "formula": "Ga120Sc24Sn16H18N120O77", "method": "Quenched from the melt with the learned potential PET-MAD, and partly relaxed in r²SCAN with the channel's inner planes held. The barriers use this stack's line-up, HSE06 edges for the channel, and dielectric-dependent PBE0 edges for the vibrating glass. The channel is two mirrored halves, whose backs are capped with hydrogen and face each other across a gap.", "check_against_measurements": {"summary": "Barriers for holes were compared with 18 photoemission values from three groups, mostly of simple oxides on GaN. A change of insulator within one group's values was 0.63 eV off, against 1.03 eV for predicting no change, but among the metal oxides alone it was hardly better than predicting no change. Barriers for electrons failed the same check (1.6 eV off, no better than no change), and oxynitrides, the interface's own dipole and the other properties are unchecked.", "properties": {"barrier for holes": {"bar": "missed, with an error in a change of 0.63 eV, where 0.5 was allowed and predicting no change gives 1.03", "least_change_taken_as_resolved": "0.65 eV"}}, "failed": {"barrier for electrons": "an error in a change of 1.63 eV, against a bar of 0.50 and 1.60 for predicting no change"}}, "known_limit": "Against 12 measured cases on GaN and SiC, ten of this method's conduction edges were within about 0.8 eV, as often high as low. MgO's was about 3 eV too low, and that of an oxide of Al and Ti 1.5 eV too high. So a change in the barrier for electrons between insulators was no better than predicting none.", "caveats": ["By our own rule, a cell is partly crystallised if its cations' strongest Bragg peak is over half a perfect crystal's. Glassy ones have 0.15 to 0.4 of it, and some lie between.", "The hybrid's gaps of these glasses can miss those of real films by about 2 eV either way. Silica's is 9.9 eV against a measured 8.9 (Afanas'ev and Stesmans, 2000), and MgO's barriers on GaN are 2.3 eV for holes and 0.1 for electrons, against a measured 1.2 and 2.8 (Supardan and colleagues, 2019)."], "quench_ps": 13.8, "partly_crystallised": false, "strongest_bragg_peak_of_the_cations": 0.202, "barriers_ev": {"electrons": 0.59, "holes": 0.901}, "r2scan_gap_at_one_k_point_ev": 2.325, "largest_force_left_ev_angstrom": 0.106, "structure_from_learned_potential": {"lattice_angstrom": [[9.567, 5.524, 0.0], [-9.567, 5.524, 0.0], [0.0, 0.0, 44.953]], "sites_fractional": [["Ga", 0.9966, 0.4946, 0.625], ["Ga", 0.1578, 0.8241, 0.6251], ["Ga", 0.9935, 0.9931, 0.6254], ["Ga", 0.1628, 0.329, 0.6257], ["Ga", 0.3258, 0.6604, 0.6251], ["Ga", 0.327, 0.1607, 0.625], ["Ga", 0.4914, 0.4896, 0.6236], ["Ga", 0.6598, 0.8266, 0.6237], ["Ga", 0.4979, 0.0004, 0.6234], ["Ga", 0.663, 0.3303, 0.6243], ["Ga", 0.829, 0.6628, 0.623], ["Ga", 0.832, 0.1602, 0.6238], ["N", 0.1622, 0.6622, 0.6099], ["N", 0.3267, 0.9937, 0.611], ["N", 0.1598, 0.1614, 0.6107], ["N", 0.3284, 0.4958, 0.6102], ["N", 0.494, 0.8293, 0.6106], ["N", 0.494, 0.3252, 0.6098], ["N", 0.6587, 0.6594, 0.61], ["N", 0.8283, 0.9923, 0.6101], ["N", 0.6666, 0.1645, 0.6098], ["N", 0.8306, 0.496, 0.6099], ["N", 0.9954, 0.8301, 0.6096], ["N", 0.9973, 0.3282, 0.6105], ["Ga", 0.1662, 0.6663, 0.5667], ["Ga", 0.3321, 0.9991, 0.567], ["Ga", 0.1656, 0.1662, 0.5671], ["Ga", 0.3325, 0.4996, 0.5667], ["Ga", 0.4989, 0.8325, 0.5667], ["Ga", 0.4993, 0.332, 0.5665], ["Ga", 0.6656, 0.6656, 0.5664], ["Ga", 0.8332, 0.9991, 0.5665], ["Ga", 0.667, 0.1667, 0.5664], ["Ga", 0.8334, 0.4993, 0.5666], ["Ga", 0.9998, 0.8335, 0.5665], ["Ga", 0.0001, 0.333, 0.5669], ["N", 0.0, 0.5, 0.5521], ["N", 0.1667, 0.8333, 0.5521], ["N", 0.0, 0.0, 0.5521], ["N", 0.1667, 0.3333, 0.5521], ["N", 0.3333, 0.6667, 0.5521], ["N", 0.3333, 0.1667, 0.5521], ["N", 0.5, 0.5, 0.5521], ["N", 0.6667, 0.8333, 0.5521], ["N", 0.5, 0.0, 0.5521], ["N", 0.6667, 0.3333, 0.5521], ["N", 0.8333, 0.6667, 0.5521], ["N", 0.8333, 0.1667, 0.5521], ["Ga", 0.0, 0.5, 0.5086], ["Ga", 0.1667, 0.8333, 0.5086], ["Ga", 0.0, 0.0, 0.5086], ["Ga", 0.1667, 0.3333, 0.5086], ["Ga", 0.3333, 0.6667, 0.5086], ["Ga", 0.3333, 0.1667, 0.5086], ["Ga", 0.5, 0.5, 0.5086], ["Ga", 0.6667, 0.8333, 0.5086], ["Ga", 0.5, 0.0, 0.5086], ["Ga", 0.6667, 0.3333, 0.5086], ["Ga", 0.8333, 0.6667, 0.5086], ["Ga", 0.8333, 0.1667, 0.5086], ["N", 0.1667, 0.6667, 0.4944], ["N", 0.3333, 1.0, 0.4944], ["N", 0.1667, 0.1667, 0.4944], ["N", 0.3333, 0.5, 0.4944], ["N", 0.5, 0.8333, 0.4944], ["N", 0.5, 0.3333, 0.4944], ["N", 0.6667, 0.6667, 0.4944], ["N", 0.8333, 1.0, 0.4944], ["N", 0.6667, 0.1667, 0.4944], ["N", 0.8333, 0.5, 0.4944], ["N", 0.0, 0.8333, 0.4944], ["N", 1.0, 0.3333, 0.4944], ["Ga", 0.1667, 0.6667, 0.4508], ["Ga", 0.3333, 1.0, 0.4508], ["Ga", 0.1667, 0.1667, 0.4508], ["Ga", 0.3333, 0.5, 0.4508], ["Ga", 0.5, 0.8333, 0.4508], ["Ga", 0.5, 0.3333, 0.4508], ["Ga", 0.6667, 0.6667, 0.4508], ["Ga", 0.8333, 1.0, 0.4508], ["Ga", 0.6667, 0.1667, 0.4508], ["Ga", 0.8333, 0.5, 0.4508], ["Ga", 0.0, 0.8333, 0.4508], ["Ga", 1.0, 0.3333, 0.4508], ["N", 0.0, 0.5, 0.4366], ["N", 0.1667, 0.8333, 0.4366], ["N", 0.0, 0.0, 0.4366], ["N", 0.1667, 0.3333, 0.4366], ["N", 0.3333, 0.6667, 0.4366], ["N", 0.3333, 0.1667, 0.4366], ["N", 0.5, 0.5, 0.4366], ["N", 0.6667, 0.8333, 0.4366], ["N", 0.5, 0.0, 0.4366], ["N", 0.6667, 0.3333, 0.4366], ["N", 0.8333, 0.6667, 0.4366], ["N", 0.8333, 0.1667, 0.4366], ["Ga", 0.0, 0.5, 0.3931], ["Ga", 0.1667, 0.8333, 0.3931], ["Ga", 0.0, 0.0, 0.3931], ["Ga", 0.1667, 0.3333, 0.3931], ["Ga", 0.3333, 0.6667, 0.3931], ["Ga", 0.3333, 0.1667, 0.3931], ["Ga", 0.5, 0.5, 0.3931], ["Ga", 0.6667, 0.8333, 0.3931], ["Ga", 0.5, 0.0, 0.3931], ["Ga", 0.6667, 0.3333, 0.3931], ["Ga", 0.8333, 0.6667, 0.3931], ["Ga", 0.8333, 0.1667, 0.3931], ["N", 0.1667, 0.6667, 0.3788], ["N", 0.3333, 1.0, 0.3788], ["N", 0.1667, 0.1667, 0.3788], ["N", 0.3333, 0.5, 0.3788], ["N", 0.5, 0.8333, 0.3788], ["N", 0.5, 0.3333, 0.3788], ["N", 0.6667, 0.6667, 0.3788], ["N", 0.8333, 1.0, 0.3788], ["N", 0.6667, 0.1667, 0.3788], ["N", 0.8333, 0.5, 0.3788], ["N", 0.0, 0.8333, 0.3788], ["N", 1.0, 0.3333, 0.3788], ["H", 0.3333, 1.0, 0.3561], ["H", 0.1667, 0.1667, 0.3561], ["H", 0.3333, 0.5, 0.3561], ["H", 0.5, 0.8333, 0.3561], ["H", 0.6667, 0.6667, 0.3561], ["H", 0.6667, 0.1667, 0.3561], ["H", 0.8333, 0.5, 0.3561], ["H", 0.0, 0.8333, 0.3561], ["H", 1.0, 0.3333, 0.3561], ["Ga", 0.0019, 0.5019, 0.999], ["Ga", 0.1651, 0.8349, 0.0018], ["Ga", 0.0009, 0.0046, 0.9989], ["Ga", 0.1695, 0.3367, 0.0002], ["Ga", 0.3339, 0.6663, 0.0022], ["Ga", 0.3365, 0.1676, 0.0005], ["Ga", 0.5039, 0.5037, 0.9997], ["Ga", 0.6674, 0.8349, 0.9994], ["Ga", 0.5014, 0.0022, 0.0014], ["Ga", 0.6692, 0.3363, 0.9987], ["Ga", 0.8342, 0.6705, 0.9982], ["Ga", 0.8344, 0.1702, 0.9991], ["N", 0.1655, 0.667, 0.0147], ["N", 0.3336, 0.0007, 0.0151], ["N", 0.1684, 0.1685, 0.0136], ["N", 0.3368, 0.5017, 0.015], ["N", 0.5012, 0.8349, 0.0143], ["N", 0.5038, 0.3364, 0.0141], ["N", 0.6688, 0.6696, 0.0141], ["N", 0.834, 0.0035, 0.0135], ["N", 0.6683, 0.1693, 0.014], ["N", 0.8356, 0.5035, 0.0128], ["N", 0.9991, 0.8371, 0.014], ["N", 0.0012, 0.3351, 0.0138], ["Ga", 0.1659, 0.6662, 0.058], ["Ga", 0.3334, 0.0003, 0.0582], ["Ga", 0.1667, 0.1666, 0.0574], ["Ga", 0.3342, 0.4999, 0.0581], ["Ga", 0.5008, 0.8337, 0.0579], ["Ga", 0.501, 0.334, 0.0575], ["Ga", 0.6672, 0.667, 0.0574], ["Ga", 0.8336, 0.0006, 0.0572], ["Ga", 0.6674, 0.1675, 0.0576], ["Ga", 0.8337, 0.5007, 0.0569], ["Ga", 0.9992, 0.8338, 0.0575], ["Ga", 0.0001, 0.3335, 0.0574], ["N", 0.0, 0.5, 0.072], ["N", 0.1667, 0.8333, 0.072], ["N", 0.0, 0.0, 0.072], ["N", 0.1667, 0.3333, 0.072], ["N", 0.3333, 0.6667, 0.072], ["N", 0.3333, 0.1667, 0.072], ["N", 0.5, 0.5, 0.072], ["N", 0.6667, 0.8333, 0.072], ["N", 0.5, 0.0, 0.072], ["N", 0.6667, 0.3333, 0.072], ["N", 0.8333, 0.6667, 0.072], ["N", 0.8333, 0.1667, 0.072], ["Ga", 0.0, 0.5, 0.1155], ["Ga", 0.1667, 0.8333, 0.1155], ["Ga", 0.0, 0.0, 0.1155], ["Ga", 0.1667, 0.3333, 0.1155], ["Ga", 0.3333, 0.6667, 0.1155], ["Ga", 0.3333, 0.1667, 0.1155], ["Ga", 0.5, 0.5, 0.1155], ["Ga", 0.6667, 0.8333, 0.1155], ["Ga", 0.5, 0.0, 0.1155], ["Ga", 0.6667, 0.3333, 0.1155], ["Ga", 0.8333, 0.6667, 0.1155], ["Ga", 0.8333, 0.1667, 0.1155], ["N", 0.1667, 0.6667, 0.1298], ["N", 0.3333, 1.0, 0.1298], ["N", 0.1667, 0.1667, 0.1298], ["N", 0.3333, 0.5, 0.1298], ["N", 0.5, 0.8333, 0.1298], ["N", 0.5, 0.3333, 0.1298], ["N", 0.6667, 0.6667, 0.1298], ["N", 0.8333, 1.0, 0.1298], ["N", 0.6667, 0.1667, 0.1298], ["N", 0.8333, 0.5, 0.1298], ["N", 0.0, 0.8333, 0.1298], ["N", 1.0, 0.3333, 0.1298], ["Ga", 0.1667, 0.6667, 0.1733], ["Ga", 0.3333, 1.0, 0.1733], ["Ga", 0.1667, 0.1667, 0.1733], ["Ga", 0.3333, 0.5, 0.1733], ["Ga", 0.5, 0.8333, 0.1733], ["Ga", 0.5, 0.3333, 0.1733], ["Ga", 0.6667, 0.6667, 0.1733], ["Ga", 0.8333, 1.0, 0.1733], ["Ga", 0.6667, 0.1667, 0.1733], ["Ga", 0.8333, 0.5, 0.1733], ["Ga", 0.0, 0.8333, 0.1733], ["Ga", 1.0, 0.3333, 0.1733], ["N", 0.0, 0.5, 0.1876], ["N", 0.1667, 0.8333, 0.1876], ["N", 0.0, 0.0, 0.1876], ["N", 0.1667, 0.3333, 0.1876], ["N", 0.3333, 0.6667, 0.1876], ["N", 0.3333, 0.1667, 0.1876], ["N", 0.5, 0.5, 0.1876], ["N", 0.6667, 0.8333, 0.1876], ["N", 0.5, 0.0, 0.1876], ["N", 0.6667, 0.3333, 0.1876], ["N", 0.8333, 0.6667, 0.1876], ["N", 0.8333, 0.1667, 0.1876], ["Ga", 0.0, 0.5, 0.2311], ["Ga", 0.1667, 0.8333, 0.2311], ["Ga", 0.0, 0.0, 0.2311], ["Ga", 0.1667, 0.3333, 0.2311], ["Ga", 0.3333, 0.6667, 0.2311], ["Ga", 0.3333, 0.1667, 0.2311], ["Ga", 0.5, 0.5, 0.2311], ["Ga", 0.6667, 0.8333, 0.2311], ["Ga", 0.5, 0.0, 0.2311], ["Ga", 0.6667, 0.3333, 0.2311], ["Ga", 0.8333, 0.6667, 0.2311], ["Ga", 0.8333, 0.1667, 0.2311], ["N", 0.1667, 0.6667, 0.2453], ["N", 0.3333, 1.0, 0.2453], ["N", 0.1667, 0.1667, 0.2453], ["N", 0.3333, 0.5, 0.2453], ["N", 0.5, 0.8333, 0.2453], ["N", 0.5, 0.3333, 0.2453], ["N", 0.6667, 0.6667, 0.2453], ["N", 0.8333, 1.0, 0.2453], ["N", 0.6667, 0.1667, 0.2453], ["N", 0.8333, 0.5, 0.2453], ["N", 0.0, 0.8333, 0.2453], ["N", 1.0, 0.3333, 0.2453], ["H", 0.3333, 1.0, 0.268], ["H", 0.1667, 0.1667, 0.268], ["H", 0.3333, 0.5, 0.268], ["H", 0.5, 0.8333, 0.268], ["H", 0.6667, 0.6667, 0.268], ["H", 0.6667, 0.1667, 0.268], ["H", 0.8333, 0.5, 0.268], ["H", 0.0, 0.8333, 0.268], ["H", 1.0, 0.3333, 0.268], ["Sc", 0.659, 0.1139, 0.8681], ["Sn", 0.6469, 0.3693, 0.7374], ["O", 0.3193, 0.6673, 0.961], ["Sn", 0.6895, 0.1818, 0.6852], ["O", 0.7887, 0.3291, 0.7172], ["O", 0.8405, 0.8548, 0.911], ["O", 0.7712, 0.4067, 0.7716], ["O", 0.0165, 0.34, 0.9105], ["Sn", 0.1346, 0.9683, 0.6904], ["Sn", 0.6305, 0.0588, 0.7582], ["O", 0.8302, 0.1732, 0.7697], ["O", 0.3389, 0.4845, 0.7162], ["O", 0.274, 0.4128, 0.8054], ["O", 0.3923, 0.7935, 0.7257], ["O", 0.0557, 0.2431, 0.8451], ["O", 0.6466, 0.8117, 0.6659], ["Sc", 1.0, 0.8381, 0.9343], ["O", 0.9744, 0.976, 0.6674], ["O", 0.8923, 0.9641, 0.7326], ["O", 0.0583, 0.7963, 0.8955], ["Sc", 0.0196, 0.3925, 0.8669], ["O", 0.0269, 0.6522, 0.8395], ["O", 0.8081, 0.763, 0.8485], ["Sn", 0.8444, 0.3505, 0.9291], ["Sn", 0.1794, 0.5004, 0.9326], ["O", 0.7345, 0.5045, 0.837], ["O", 0.2132, 0.2169, 0.7664], ["O", 0.3557, 0.978, 0.9093], ["O", 0.5427, 0.7165, 0.8367], ["O", 0.1599, 0.8345, 0.9603], ["Sc", 0.2369, 0.8351, 0.8743], ["O", 0.169, 0.141, 0.7151], ["Sn", 0.4046, 0.5749, 0.8689], ["O", 0.298, 0.1496, 0.666], ["Sn", 0.49, 0.7062, 0.7483], ["Sc", 0.6461, 0.6212, 0.6863], ["O", 0.8339, 0.1714, 0.9571], ["O", 0.9923, 0.006, 0.9571], ["O", 0.3148, 0.4662, 0.9074], ["O", 0.0048, 0.7903, 0.7203], ["O", 0.2793, 0.968, 0.7168], ["Sc", 0.4744, 0.8345, 0.6857], ["O", 0.6654, 0.0224, 0.7136], ["O", 0.8388, 0.6882, 0.9573], ["O", 0.1975, 0.3596, 0.9598], ["O", 0.3045, 0.7656, 0.8117], ["Sn", 0.8916, 0.1829, 0.8159], ["O", 0.4847, 0.9975, 0.9598], ["Sc", 0.8073, 0.965, 0.6923], ["O", 0.45, 0.3288, 0.7297], ["Sn", 0.4228, 0.0883, 0.8259], ["O", 0.5548, 0.0603, 0.8], ["O", 0.1776, 0.3448, 0.667], ["O", 0.6582, 0.3206, 0.665], ["O", 0.2219, 0.546, 0.8537], ["Sn", 0.7273, 0.8584, 0.8702], ["O", 0.9936, 0.0975, 0.7947], ["O", 0.5147, 0.5102, 0.9585], ["Sc", 0.3589, 0.3509, 0.9368], ["Sn", 0.3197, 0.8304, 0.9398], ["Sc", 0.1894, 0.7805, 0.74], ["O", 0.5501, 0.2134, 0.856], ["O", 0.6676, 0.2023, 0.9085], ["Sn", 0.8225, 0.0032, 0.9361], ["O", 0.3547, 0.1807, 0.9598], ["O", 0.0068, 0.4887, 0.9572], ["O", 0.3216, 0.6643, 0.6666], ["O", 0.8316, 0.6845, 0.7877], ["O", 0.8128, 0.6528, 0.6638], ["O", 0.2274, 0.955, 0.8403], ["O", 0.8242, 0.1352, 0.6654], ["O", 0.4738, 0.4576, 0.8509], ["O", 0.753, 0.0239, 0.8959], ["Sc", 0.3179, 0.1111, 0.7513], ["O", 0.0628, 0.6334, 0.7771], ["Sc", 0.6668, 0.6611, 0.9304], ["O", 0.5613, 0.7176, 0.8958], ["O", 0.7457, 0.5647, 0.7193], ["Sc", 0.5131, 0.8671, 0.8186], ["Sc", 0.3485, 0.4253, 0.7634], ["O", 0.5502, 0.5839, 0.7728], ["Sc", 0.8786, 0.5263, 0.8065], ["O", 0.708, 0.5631, 0.899], ["Sc", 0.2023, 0.5516, 0.8056], ["Sc", 0.1942, 0.2186, 0.8143], ["Sc", 0.9568, 0.4192, 0.7531], ["Sc", 0.1446, 0.7991, 0.8071], ["O", 0.1179, 0.8053, 0.6656], ["O", 0.5155, 0.0111, 0.6649], ["O", 0.4627, 0.9437, 0.8552], ["Sn", 0.4965, 0.1629, 0.9324], ["O", 0.073, 0.5806, 0.7201], ["O", 0.6536, 0.7508, 0.7201], ["O", 0.2996, 0.584, 0.7657], ["O", 0.0094, 0.4992, 0.6656], ["O", 0.4557, 0.2907, 0.9079], ["Sn", 0.3206, 0.3175, 0.6917], ["Sc", 0.587, 0.3959, 0.8724], ["Sc", 0.1649, 0.4933, 0.6942], ["O", 0.6723, 0.8378, 0.9583], ["O", 0.8986, 0.4745, 0.8923], ["Sc", 0.9495, 0.6181, 0.69], ["O", 0.0511, 0.3257, 0.7313], ["O", 0.2212, 0.9262, 0.7724], ["Sn", 0.0197, 0.1492, 0.7501], ["O", 0.531, 0.1555, 0.7436], ["O", 0.6762, 0.3213, 0.9575], ["O", 0.9943, 0.3979, 0.7998], ["O", 0.4845, 0.4657, 0.6653], ["O", 0.5924, 0.8729, 0.7743], ["Sc", 0.8873, 0.6409, 0.8724], ["O", 0.2389, 0.6846, 0.9076], ["Sc", 0.8293, 0.7475, 0.7465], ["O", 0.3685, 0.1964, 0.8004], ["O", 0.8267, 0.2729, 0.8468], ["O", 0.7291, 0.9974, 0.8373], ["Sc", 0.6604, 0.623, 0.8177]]}, "structure_after_r2scan": {"lattice_angstrom": [[9.567, 5.524, 0.0], [-9.567, 5.524, 0.0], [0.0, 0.0, 44.953]], "sites_fractional": [["Ga", 0.9974, 0.4953, 0.625], ["Ga", 0.1586, 0.8249, 0.6251], ["Ga", 0.9945, 0.9937, 0.6255], ["Ga", 0.1637, 0.3295, 0.6254], ["Ga", 0.327, 0.6613, 0.6252], ["Ga", 0.3279, 0.1614, 0.6249], ["Ga", 0.4926, 0.4905, 0.6235], ["Ga", 0.661, 0.8275, 0.6237], ["Ga", 0.4989, 0.0005, 0.6235], ["Ga", 0.6633, 0.3301, 0.6242], ["Ga", 0.8296, 0.663, 0.6231], ["Ga", 0.8327, 0.1609, 0.6238], ["N", 0.1633, 0.6629, 0.61], ["N", 0.3278, 0.9944, 0.6111], ["N", 0.1606, 0.1618, 0.6107], ["N", 0.3295, 0.4967, 0.6102], ["N", 0.495, 0.8298, 0.6105], ["N", 0.4946, 0.3259, 0.6097], ["N", 0.6598, 0.6602, 0.61], ["N", 0.8295, 0.9932, 0.6101], ["N", 0.6672, 0.1645, 0.6096], ["N", 0.8311, 0.4963, 0.61], ["N", 0.9959, 0.8305, 0.6096], ["N", 0.9979, 0.3288, 0.6105], ["Ga", 0.1664, 0.6664, 0.5668], ["Ga", 0.3322, 0.9992, 0.567], ["Ga", 0.1656, 0.1662, 0.5671], ["Ga", 0.3326, 0.4998, 0.5668], ["Ga", 0.499, 0.8326, 0.5668], ["Ga", 0.4993, 0.3321, 0.5664], ["Ga", 0.6658, 0.6658, 0.5664], ["Ga", 0.8334, 0.9992, 0.5666], ["Ga", 0.6671, 0.1667, 0.5664], ["Ga", 0.8335, 0.4995, 0.5667], ["Ga", 0.9998, 0.8335, 0.5665], ["Ga", 0.0002, 0.3331, 0.5669], ["N", 0.0, 0.5, 0.5521], ["N", 0.1667, 0.8333, 0.5521], ["N", 0.0, 0.0, 0.5521], ["N", 0.1667, 0.3333, 0.5521], ["N", 0.3333, 0.6667, 0.5521], ["N", 0.3333, 0.1667, 0.5521], ["N", 0.5, 0.5, 0.5521], ["N", 0.6667, 0.8333, 0.5521], ["N", 0.5, 0.0, 0.5521], ["N", 0.6667, 0.3333, 0.5521], ["N", 0.8333, 0.6667, 0.5521], ["N", 0.8333, 0.1667, 0.5521], ["Ga", 0.0, 0.5, 0.5086], ["Ga", 0.1667, 0.8333, 0.5086], ["Ga", 0.0, 0.0, 0.5086], ["Ga", 0.1667, 0.3333, 0.5086], ["Ga", 0.3333, 0.6667, 0.5086], ["Ga", 0.3333, 0.1667, 0.5086], ["Ga", 0.5, 0.5, 0.5086], ["Ga", 0.6667, 0.8333, 0.5086], ["Ga", 0.5, 0.0, 0.5086], ["Ga", 0.6667, 0.3333, 0.5086], ["Ga", 0.8333, 0.6667, 0.5086], ["Ga", 0.8333, 0.1667, 0.5086], ["N", 0.1667, 0.6667, 0.4944], ["N", 0.3333, 1.0, 0.4944], ["N", 0.1667, 0.1667, 0.4944], ["N", 0.3333, 0.5, 0.4944], ["N", 0.5, 0.8333, 0.4944], ["N", 0.5, 0.3333, 0.4944], ["N", 0.6667, 0.6667, 0.4944], ["N", 0.8333, 1.0, 0.4944], ["N", 0.6667, 0.1667, 0.4944], ["N", 0.8333, 0.5, 0.4944], ["N", 0.0, 0.8333, 0.4944], ["N", 1.0, 0.3333, 0.4944], ["Ga", 0.1667, 0.6667, 0.4508], ["Ga", 0.3333, 1.0, 0.4508], ["Ga", 0.1667, 0.1667, 0.4508], ["Ga", 0.3333, 0.5, 0.4508], ["Ga", 0.5, 0.8333, 0.4508], ["Ga", 0.5, 0.3333, 0.4508], ["Ga", 0.6667, 0.6667, 0.4508], ["Ga", 0.8333, 1.0, 0.4508], ["Ga", 0.6667, 0.1667, 0.4508], ["Ga", 0.8333, 0.5, 0.4508], ["Ga", 0.0, 0.8333, 0.4508], ["Ga", 1.0, 0.3333, 0.4508], ["N", 0.0, 0.5, 0.4366], ["N", 0.1667, 0.8333, 0.4366], ["N", 0.0, 0.0, 0.4366], ["N", 0.1667, 0.3333, 0.4366], ["N", 0.3333, 0.6667, 0.4366], ["N", 0.3333, 0.1667, 0.4366], ["N", 0.5, 0.5, 0.4366], ["N", 0.6667, 0.8333, 0.4366], ["N", 0.5, 0.0, 0.4366], ["N", 0.6667, 0.3333, 0.4366], ["N", 0.8333, 0.6667, 0.4366], ["N", 0.8333, 0.1667, 0.4366], ["Ga", 0.0, 0.5, 0.3931], ["Ga", 0.1667, 0.8333, 0.3931], ["Ga", 0.0, 0.0, 0.3931], ["Ga", 0.1667, 0.3333, 0.3931], ["Ga", 0.3333, 0.6667, 0.3931], ["Ga", 0.3333, 0.1667, 0.3931], ["Ga", 0.5, 0.5, 0.3931], ["Ga", 0.6667, 0.8333, 0.3931], ["Ga", 0.5, 0.0, 0.3931], ["Ga", 0.6667, 0.3333, 0.3931], ["Ga", 0.8333, 0.6667, 0.3931], ["Ga", 0.8333, 0.1667, 0.3931], ["N", 0.1667, 0.6667, 0.3788], ["N", 0.3333, 1.0, 0.3788], ["N", 0.1667, 0.1667, 0.3788], ["N", 0.3333, 0.5, 0.3788], ["N", 0.5, 0.8333, 0.3788], ["N", 0.5, 0.3333, 0.3788], ["N", 0.6667, 0.6667, 0.3788], ["N", 0.8333, 1.0, 0.3788], ["N", 0.6667, 0.1667, 0.3788], ["N", 0.8333, 0.5, 0.3788], ["N", 0.0, 0.8333, 0.3788], ["N", 1.0, 0.3333, 0.3788], ["H", 0.3333, 1.0, 0.3561], ["H", 0.1667, 0.1667, 0.3561], ["H", 0.3333, 0.5, 0.3561], ["H", 0.5, 0.8333, 0.3561], ["H", 0.6667, 0.6667, 0.3561], ["H", 0.6667, 0.1667, 0.3561], ["H", 0.8333, 0.5, 0.3561], ["H", 0.0, 0.8333, 0.3561], ["H", 1.0, 0.3333, 0.3561], ["Ga", 0.0049, 0.5043, 0.9988], ["Ga", 0.168, 0.8373, 0.0016], ["Ga", 0.0037, 0.0072, 0.999], ["Ga", 0.1725, 0.339, 0.9998], ["Ga", 0.3367, 0.6688, 0.0022], ["Ga", 0.3395, 0.1702, 0.0001], ["Ga", 0.507, 0.5063, 0.9994], ["Ga", 0.6704, 0.8376, 0.9992], ["Ga", 0.5047, 0.005, 0.0014], ["Ga", 0.6724, 0.3388, 0.9987], ["Ga", 0.8375, 0.6733, 0.9981], ["Ga", 0.8373, 0.1727, 0.9989], ["N", 0.1682, 0.6694, 0.0146], ["N", 0.3366, 0.0032, 0.0149], ["N", 0.1717, 0.1712, 0.0135], ["N", 0.3397, 0.5041, 0.0148], ["N", 0.5042, 0.8373, 0.0143], ["N", 0.5067, 0.3389, 0.014], ["N", 0.6718, 0.6723, 0.0139], ["N", 0.8367, 0.0061, 0.0135], ["N", 0.6715, 0.1719, 0.014], ["N", 0.8387, 0.5061, 0.0127], ["N", 0.0022, 0.8396, 0.0139], ["N", 0.0042, 0.3375, 0.0136], ["Ga", 0.1661, 0.6664, 0.0579], ["Ga", 0.3337, 0.0006, 0.0581], ["Ga", 0.1671, 0.1671, 0.0573], ["Ga", 0.3344, 0.5001, 0.0579], ["Ga", 0.5011, 0.834, 0.0578], ["Ga", 0.5013, 0.3344, 0.0573], ["Ga", 0.6674, 0.6673, 0.0572], ["Ga", 0.8338, 0.0009, 0.0572], ["Ga", 0.6678, 0.1678, 0.0575], ["Ga", 0.834, 0.501, 0.0568], ["Ga", 0.9995, 0.834, 0.0574], ["Ga", 0.0005, 0.3338, 0.0573], ["N", 0.0, 0.5, 0.072], ["N", 0.1667, 0.8333, 0.072], ["N", 0.0, 0.0, 0.072], ["N", 0.1667, 0.3333, 0.072], ["N", 0.3333, 0.6667, 0.072], ["N", 0.3333, 0.1667, 0.072], ["N", 0.5, 0.5, 0.072], ["N", 0.6667, 0.8333, 0.072], ["N", 0.5, 0.0, 0.072], ["N", 0.6667, 0.3333, 0.072], ["N", 0.8333, 0.6667, 0.072], ["N", 0.8333, 0.1667, 0.072], ["Ga", 0.0, 0.5, 0.1155], ["Ga", 0.1667, 0.8333, 0.1155], ["Ga", 0.0, 0.0, 0.1155], ["Ga", 0.1667, 0.3333, 0.1155], ["Ga", 0.3333, 0.6667, 0.1155], ["Ga", 0.3333, 0.1667, 0.1155], ["Ga", 0.5, 0.5, 0.1155], ["Ga", 0.6667, 0.8333, 0.1155], ["Ga", 0.5, 0.0, 0.1155], ["Ga", 0.6667, 0.3333, 0.1155], ["Ga", 0.8333, 0.6667, 0.1155], ["Ga", 0.8333, 0.1667, 0.1155], ["N", 0.1667, 0.6667, 0.1298], ["N", 0.3333, 1.0, 0.1298], ["N", 0.1667, 0.1667, 0.1298], ["N", 0.3333, 0.5, 0.1298], ["N", 0.5, 0.8333, 0.1298], ["N", 0.5, 0.3333, 0.1298], ["N", 0.6667, 0.6667, 0.1298], ["N", 0.8333, 1.0, 0.1298], ["N", 0.6667, 0.1667, 0.1298], ["N", 0.8333, 0.5, 0.1298], ["N", 0.0, 0.8333, 0.1298], ["N", 1.0, 0.3333, 0.1298], ["Ga", 0.1667, 0.6667, 0.1733], ["Ga", 0.3333, 1.0, 0.1733], ["Ga", 0.1667, 0.1667, 0.1733], ["Ga", 0.3333, 0.5, 0.1733], ["Ga", 0.5, 0.8333, 0.1733], ["Ga", 0.5, 0.3333, 0.1733], ["Ga", 0.6667, 0.6667, 0.1733], ["Ga", 0.8333, 1.0, 0.1733], ["Ga", 0.6667, 0.1667, 0.1733], ["Ga", 0.8333, 0.5, 0.1733], ["Ga", 0.0, 0.8333, 0.1733], ["Ga", 1.0, 0.3333, 0.1733], ["N", 0.0, 0.5, 0.1876], ["N", 0.1667, 0.8333, 0.1876], ["N", 0.0, 0.0, 0.1876], ["N", 0.1667, 0.3333, 0.1876], ["N", 0.3333, 0.6667, 0.1876], ["N", 0.3333, 0.1667, 0.1876], ["N", 0.5, 0.5, 0.1876], ["N", 0.6667, 0.8333, 0.1876], ["N", 0.5, 0.0, 0.1876], ["N", 0.6667, 0.3333, 0.1876], ["N", 0.8333, 0.6667, 0.1876], ["N", 0.8333, 0.1667, 0.1876], ["Ga", 0.0, 0.5, 0.2311], ["Ga", 0.1667, 0.8333, 0.2311], ["Ga", 0.0, 0.0, 0.2311], ["Ga", 0.1667, 0.3333, 0.2311], ["Ga", 0.3333, 0.6667, 0.2311], ["Ga", 0.3333, 0.1667, 0.2311], ["Ga", 0.5, 0.5, 0.2311], ["Ga", 0.6667, 0.8333, 0.2311], ["Ga", 0.5, 0.0, 0.2311], ["Ga", 0.6667, 0.3333, 0.2311], ["Ga", 0.8333, 0.6667, 0.2311], ["Ga", 0.8333, 0.1667, 0.2311], ["N", 0.1667, 0.6667, 0.2453], ["N", 0.3333, 1.0, 0.2453], ["N", 0.1667, 0.1667, 0.2453], ["N", 0.3333, 0.5, 0.2453], ["N", 0.5, 0.8333, 0.2453], ["N", 0.5, 0.3333, 0.2453], ["N", 0.6667, 0.6667, 0.2453], ["N", 0.8333, 1.0, 0.2453], ["N", 0.6667, 0.1667, 0.2453], ["N", 0.8333, 0.5, 0.2453], ["N", 0.0, 0.8333, 0.2453], ["N", 1.0, 0.3333, 0.2453], ["H", 0.3333, 1.0, 0.268], ["H", 0.1667, 0.1667, 0.268], ["H", 0.3333, 0.5, 0.268], ["H", 0.5, 0.8333, 0.268], ["H", 0.6667, 0.6667, 0.268], ["H", 0.6667, 0.1667, 0.268], ["H", 0.8333, 0.5, 0.268], ["H", 0.0, 0.8333, 0.268], ["H", 1.0, 0.3333, 0.268], ["Sc", 0.6708, 0.1244, 0.8675], ["Sn", 0.6541, 0.3757, 0.737], ["O", 0.3245, 0.6731, 0.961], ["Sn", 0.6911, 0.1832, 0.6855], ["O", 0.7937, 0.3354, 0.7163], ["O", 0.8495, 0.8626, 0.9108], ["O", 0.7798, 0.4151, 0.7711], ["O", 0.0259, 0.3481, 0.91], ["Sn", 0.1374, 0.9714, 0.6905], ["Sn", 0.6395, 0.0685, 0.7585], ["O", 0.8381, 0.1833, 0.7696], ["O", 0.3399, 0.4837, 0.7155], ["O", 0.2915, 0.4225, 0.805], ["O", 0.3987, 0.8004, 0.7264], ["O", 0.0674, 0.2546, 0.8441], ["O", 0.6502, 0.8139, 0.6656], ["Sc", 0.0076, 0.8452, 0.9343], ["O", 0.976, 0.9773, 0.6675], ["O", 0.897, 0.9688, 0.7328], ["O", 0.0689, 0.8058, 0.8954], ["Sc", 0.0303, 0.4053, 0.8664], ["O", 0.0376, 0.6563, 0.8394], ["O", 0.8213, 0.775, 0.8486], ["Sn", 0.8536, 0.3567, 0.9288], ["Sn", 0.1882, 0.507, 0.9324], ["O", 0.7476, 0.5151, 0.8371], ["O", 0.2226, 0.226, 0.7658], ["O", 0.3654, 0.9858, 0.9094], ["O", 0.5561, 0.7277, 0.8371], ["O", 0.1661, 0.8403, 0.9601], ["Sc", 0.2487, 0.8447, 0.8749], ["O", 0.1707, 0.1441, 0.7148], ["Sn", 0.4164, 0.5835, 0.8689], ["O", 0.2997, 0.1517, 0.6659], ["Sn", 0.4996, 0.7173, 0.7491], ["Sc", 0.6477, 0.6239, 0.6865], ["O", 0.8406, 0.1764, 0.9568], ["O", 0.9978, 0.0113, 0.9573], ["O", 0.3247, 0.4741, 0.9072], ["O", 0.0086, 0.7951, 0.7201], ["O", 0.2835, 0.9732, 0.7167], ["Sc", 0.4791, 0.835, 0.6861], ["O", 0.6703, 0.0279, 0.7141], ["O", 0.8459, 0.6944, 0.9573], ["O", 0.2042, 0.3647, 0.9594], ["O", 0.3174, 0.7714, 0.8108], ["Sn", 0.9022, 0.1928, 0.8154], ["O", 0.492, 0.003, 0.9598], ["Sc", 0.8105, 0.9681, 0.6925], ["O", 0.457, 0.3346, 0.7294], ["Sn", 0.4312, 0.0958, 0.8259], ["O", 0.5645, 0.07, 0.8002], ["O", 0.1795, 0.3459, 0.6665], ["O", 0.6564, 0.3177, 0.6647], ["O", 0.2347, 0.5546, 0.8533], ["Sn", 0.7364, 0.8666, 0.8703], ["O", 0.0028, 0.1072, 0.7938], ["O", 0.5214, 0.5149, 0.9582], ["Sc", 0.3658, 0.3556, 0.9364], ["Sn", 0.3264, 0.8371, 0.9398], ["Sc", 0.1954, 0.7851, 0.7399], ["O", 0.5611, 0.2229, 0.8552], ["O", 0.6769, 0.2118, 0.908], ["Sn", 0.8291, 0.0084, 0.9361], ["O", 0.3618, 0.1857, 0.9594], ["O", 0.0141, 0.4939, 0.957], ["O", 0.3253, 0.6667, 0.6667], ["O", 0.8432, 0.6934, 0.788], ["O", 0.8138, 0.6531, 0.6639], ["O", 0.2371, 0.9592, 0.8403], ["O", 0.8256, 0.1373, 0.6654], ["O", 0.4891, 0.4694, 0.8511], ["O", 0.7609, 0.0311, 0.896], ["Sc", 0.3253, 0.1162, 0.7512], ["O", 0.0718, 0.6415, 0.7768], ["Sc", 0.6749, 0.6671, 0.9304], ["O", 0.5711, 0.726, 0.8959], ["O", 0.7503, 0.5709, 0.7195], ["Sc", 0.5245, 0.8769, 0.8188], ["Sc", 0.3626, 0.4334, 0.7628], ["O", 0.5656, 0.5974, 0.7721], ["Sc", 0.8888, 0.5328, 0.8063], ["O", 0.7205, 0.5736, 0.8989], ["Sc", 0.2155, 0.5573, 0.8052], ["Sc", 0.203, 0.2271, 0.8136], ["Sc", 0.9642, 0.4251, 0.7527], ["Sc", 0.1563, 0.8046, 0.8071], ["O", 0.12, 0.8082, 0.6657], ["O", 0.5196, 0.01, 0.6648], ["O", 0.4735, 0.9535, 0.8552], ["Sn", 0.5062, 0.17, 0.9324], ["O", 0.0787, 0.5858, 0.7199], ["O", 0.656, 0.7586, 0.7194], ["O", 0.3095, 0.5885, 0.765], ["O", 0.0108, 0.5018, 0.6655], ["O", 0.4671, 0.299, 0.9079], ["Sn", 0.3232, 0.3199, 0.6913], ["Sc", 0.6004, 0.405, 0.8725], ["Sc", 0.1666, 0.4942, 0.6939], ["O", 0.679, 0.8435, 0.9581], ["O", 0.9072, 0.4817, 0.8921], ["Sc", 0.9535, 0.6228, 0.6899], ["O", 0.0521, 0.3283, 0.73], ["O", 0.2317, 0.9322, 0.7725], ["Sn", 0.029, 0.1556, 0.7492], ["O", 0.5381, 0.1624, 0.7437], ["O", 0.6836, 0.326, 0.9575], ["O", 0.0066, 0.4065, 0.7989], ["O", 0.4877, 0.4686, 0.6651], ["O", 0.6035, 0.8836, 0.7746], ["Sc", 0.8988, 0.6507, 0.872], ["O", 0.2472, 0.6917, 0.9075], ["Sc", 0.8331, 0.7521, 0.7469], ["O", 0.3747, 0.2018, 0.8005], ["O", 0.8386, 0.2844, 0.8461], ["O", 0.7414, 0.0084, 0.8373], ["Sc", 0.6747, 0.6342, 0.8182]]}, "definitions": "The barrier for holes is the channel's valence edge less the insulator's, and that for electrons is the insulator's conduction edge less the channel's. By our own rule, the glass's valence edge passes over one filled level for every 20 anions, which in oxides usually puts it 0.2 to 0.7 eV under the highest, and with nitrogen can put it further. Its conduction edge passes over up to as many empty levels that are spread over fewer than ten atoms.", "run_times": ["r²SCAN and HSE06 on the channel's crystal (4 atoms): 11 s on 16 vCPUs (Intel Xeon).", "melt, quench and vibrations of the glass with PET-MAD, 6 runs (108 atoms): 2,103 to 2,204 s each on 4 vCPUs (AMD EPYC).", "r²SCAN relaxation of the glass in the DFT code, 6 runs (108 atoms): 97 to 537 s each on 16 vCPUs (AMD EPYC).", "levels of the glass in the DFT code, once with HSE06 and twice with dielectric-dependent PBE0, 6 runs (108 atoms): 332 to 601 s each on 16 vCPUs (AMD EPYC, Intel Xeon).", "melt and quench of the insulator on the channel with PET-MAD, 10 runs (285 atoms): 939 to 1,798 s each on 16 vCPUs (AMD EPYC, Intel Xeon).", "r²SCAN relaxation of the stack in the DFT code, 10 runs (375 atoms): 354 to 692 s each on 16 vCPUs (AMD EPYC, Intel Xeon)."]}